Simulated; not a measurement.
{"formula": "RbKTl2Br4", "space_group": "P2/m", "property": "orbital make-up of the electronic states", "method": {"name": "r²SCAN+rVV10, with Löwdin's projections of the states", "program": "our DFT code", "known_error": "In our tests on 61 crystals, our DFT code and VASP agreed within 0.05 eV on a centre and 1 point on a share nine times in ten, but another choice of orbitals often changes a share by 10 to 60% of itself, and typically moves a centre by 0.1 eV, or by 0.3 for an early metal's d and 0.7 for a metal's p."}, "notes": ["Our DFT code projects the states on free atoms' orbitals, made orthogonal by Löwdin's method, and our own script averages over energy, so counts and shares are approximate.", "A shell's centre is the mean energy of the middle 80% of its filled states, over all its element's atoms, and its marks are the means around their 10% and 90% points. Its count includes its share of the bonds, so a formally empty shell has one too.", "Energies are from the valence-band top, and states are counted down to −17 eV. A shell may have gaps between its marks, so its centre is a mean and needn't be a level. Weight in a distant band can pull a mark far out, and the centre too.", "The shares of the highest filled and the lowest empty state are means over any states that are degenerate with them. Those within 0.3 eV can differ, since a flatter band nearby can outweigh that state.", "The rest of the states lies in shells that aren't named, such as most elements' outer s, or in no orbital, as between the atoms. Most metals' empty p shells aren't projected on, so their neighbours' counts and shares take in part of that weight.", "These states are calculated without spin–orbit coupling, which would split Br 4p, Rb 4p and Tl 6p.", "The remaining notes are on the crystal's structure and ground state.", "Without spin–orbit coupling, the gap in r²SCAN+rVV10 of a halide of Tl or Pb is typically about 10% too narrow.", "With spin–orbit coupling a gap in r²SCAN+rVV10 is usually too narrow, so it needn't be nearer the real one than the gap without."], "structure": {"cell": {"a": 8.176, "b": 4.695, "c": 8.141, "beta": 109.34}, "sites": [["Rb", "1a", 0, 0, 0], ["K", "1f", 0, 0.5, 0.5], ["Tl", "1e", 0.5, 0.5, 0], ["Tl", "1g", 0.5, 0, 0.5], ["Br", "2m", 0.2479, 0, 0.7438], ["Br", "2n", 0.252, 0.5, 0.2564]], "relaxed_in": "r²SCAN+rVV10", "starting_structure": "a calculated one from the Alexandria database"}, "values": {"filled_shells": {"Rb 4p": {"electrons_per_atom": 6.0, "centre_eV": -9.42, "lower_mark_eV": -9.5, "upper_mark_eV": -9.4}, "K 3p": {"electrons_per_atom": 6.0, "centre_eV": -12.31, "lower_mark_eV": -12.4, "upper_mark_eV": -12.3}, "Tl 6s": {"electrons_per_atom": 2.0, "centre_eV": -3.31, "lower_mark_eV": -4.2, "upper_mark_eV": -0.2}, "Tl 6p": {"electrons_per_atom": 0.8, "centre_eV": null, "lower_mark_eV": null, "upper_mark_eV": -1.4}, "Br 4p": {"electrons_per_atom": 5.6, "centre_eV": -1.33, "lower_mark_eV": -2.4, "upper_mark_eV": -0.5}}, "shares_within_0.3_eV_of_the_valence_band_top_percent": {"Br 4p": 71, "Tl 6s": 27, "the rest": 2}, "shares_within_0.3_eV_of_the_conduction_band_bottom_percent": {"Tl 6p": 65, "Br 4p": 2, "the rest": 32}, "shares_of_the_highest_filled_state_percent": {"Br 4p": 73, "Tl 6s": 26, "the rest": 2}, "shares_of_the_lowest_empty_state_percent": {"Tl 6p": 62, "the rest": 37}}, "ground_state": {"method": "r²SCAN+rVV10", "program": "our DFT code", "energy_above_hull_meV_per_atom": 24, "magnetic_order": "none"}, "notes_on_the_results": {"notes": ["Part of Tl 6p lies far down, among the s bands, which pull its lower mark down to −13.6 eV, and can pull its centre too, which comes out at −3.45 eV, so neither is given as a value.", "The highest energy at which Rb 4p holds most of the states is −9.35 eV, and the next band begins 5.05 eV above that. The highest energy at which K 3p holds most of the states is −12.25 eV, and the next band begins 2.35 eV above that."]}, "run_times": {"this_property": ["Our DFT code, r²SCAN+rVV10 single point with density of states (8 atoms, 96 k-points, 768-point k-mesh for the density of states): 23 s on 16 vCPUs (Intel Xeon)."]}}